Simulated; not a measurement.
{"formula": "Cr3N", "space_group": "C222_1", "property": "altermagnetism and spin splitting", "method": {"name": "r²SCAN", "program": "dft", "known_error": "Its classing of a given order agreed with a second analysis for all 137 antiferromagnets in our tests, so it is as sure as the calculated order and structure."}, "notes": ["The remaining notes are on the crystal's structure and ground state.", "r²SCAN can give a metal moments that are too large, or that the real one lacks, and can choose the wrong order.", "r²SCAN puts the magnetic metals Cr, Fe and Co too low in energy beside many of their compounds, so this crystal's energy above the hull may be too high."], "structure": {"cell": {"a": 4.778, "b": 8.434, "c": 4.562}, "sites": [["Cr", "4a", 0.1896, 0, 0], ["Cr", "8c", 0.1814, 0.3314, 0.0192], ["N", "4b", 0, 0.1612, 0.25]], "relaxed_in": "r²SCAN", "starting_structure": "a calculated one, made by putting other elements into a structure from the Materials Project or the Crystallography Open Database and relaxing it with the learned potential PET-OMat"}, "values": {"is_altermagnet": false, "largest_spin_moment_within_a_sphere_μB": 2.34, "best_other_order_less_best_altermagnet_meV_per_magnetic_atom": -156}, "ground_state": {"method": "r²SCAN", "program": "dft", "energy_above_hull_meV_per_atom": 162, "magnetic_order": "antiferromagnetic"}, "notes_on_the_results": {"notes": ["In the calculated order, spins are opposed in all of the Cr1–Cr2 pairs at 2.69 Å and in 2/3 of the Cr2–Cr2 pairs at 2.74 Å. An element's sites are numbered as they come in the structure. The real crystal's pattern can be another.", "It isn't an altermagnet, since a translation takes one spin's atoms to the other's, which makes the two spins' bands the same at every k-point. Of the orders that were searched, the best altermagnet lies 156 meV per Cr higher. That compares the best order of each sort on the structure and k-points of the search's rougher runs, and so leaves out what each gains by relaxing.", "The remaining notes are on the crystal's structure and ground state.", "The crystal's relaxation began in space group P6_322 with 8 atoms in the primitive cell, and didn't keep that symmetry."]}}